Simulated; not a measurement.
{"formula": "HoGa3", "space_group": "P6_3/mmc", "property": "electric field gradients and quadrupole couplings", "method": {"name": "r²SCAN", "program": "our DFT code", "known_error": "In our tests on 74 crystals, 83 quadrupole couplings of various elements lay typically 10% from the measured ones, and within 25% four times in five, though small ones can be far off."}, "notes": ["The gradients are for atoms at rest. Vzz is the tensor's principal value of largest size. A coupling is the size of eQVzz/h, for the isotope's tabulated quadrupole moment Q (Stone, IAEA, INDC(NDS)-0833, 2021). A site's number counts its element's sites in the structure's order.", "In our tests on five metals of lanthanides with 4f in the core, each relaxed in both codes, our DFT code's and VASP's gradients at atoms other than the lanthanide and Pt differed by up to a quarter, and small ones and their asymmetries by more.", "Any hyperfine field from the 4f moments of Ho is left out.", "The remaining notes are on the crystal's structure and ground state.", "A real form can lie above another if it is made at high pressure or temperature. DFT can also misrank two forms, as r²SCAN puts rutile above anatase, and hcp Co above bcc.", "Ho is calculated as trivalent, with its 4f electrons held in the core, so their moment and levels are left out. Its PAW file is pslibrary's, regenerated with an added f projector that was set by agreement with VASP."], "values": {"sites": {"Ho1": {"Vzz_1e21_V_per_m2": null}, "Ho2": {"Vzz_1e21_V_per_m2": null}, "Ga1": {"Vzz_1e21_V_per_m2": 4.3, "asymmetry": 0.34, "Vzz_axis": "along c", "isotope": "69Ga", "quadrupole_coupling_size_MHz": 17.8, "highest_NQR_line_MHz": 9.07}, "Ga2": {"Vzz_1e21_V_per_m2": 6.55, "asymmetry": 0.23, "Vzz_axis": "at 44° to its shortest bond (to Ga)", "isotope": "69Ga", "quadrupole_coupling_size_MHz": 27.1, "highest_NQR_line_MHz": 13.7}}}, "structure": {"cell": {"a": 6.089, "c": 13.975}, "sites": [["Ho", "2b", 0, 0, 0.25], ["Ho", "4f", "1/3", "2/3", 0.0934], ["Ga", "6h", 0.5236, 0.0472, 0.25], ["Ga", "12k", 0.1685, 0.337, 0.5812]], "relaxed_in": "r²SCAN", "starting_structure": "a measured one from the Crystallography Open Database"}, "ground_state": {"method": "r²SCAN", "program": "our DFT code", "energy_above_hull_meV_per_atom": 13, "magnetic_order_without_4f_moments": "none"}, "notes_on_the_results": {"notes": ["In 10²¹ V/m², Vzz comes out as −4.31 (asymmetry 0.00) at Ho1 and +0.39 (asymmetry 0.00) at Ho2. That isn't given as a value, since the 4f electrons are frozen as a round shell, which leaves out their own gradient.", "By Löwdin's projections, Ga1's p orbital along the axis of Vzz holds 0.65 electrons, and the two across it 0.72 each on average; Ga2's p orbital along the axis of Vzz holds 0.56 electrons, and the two across it 0.72 each on average. These counts move charge from anions to cations, so they compare only between sites with like neighbours, and to about 0.03 electron. In our tests an imbalance of under 0.2 electron followed the gradient poorly.", "The remaining notes are on the crystal's structure and ground state.", "The crystal lies 13 meV per atom above another structure of this formula, one from the Materials Project in space group P6_3/mmc too but with its atoms arranged differently."]}, "run_times": {"this_property": ["Our DFT code, r²SCAN single point with electric field gradients, 2 runs (24 atoms): 14 s (256 k-points) and 21 s (605 k-points) on 16 vCPUs (AMD EPYC).", "Our DFT code, r²SCAN single point (24 atoms, 256 k-points): 21 s on 16 vCPUs (AMD EPYC).", "Together these used 15 vCPU-minutes."]}}